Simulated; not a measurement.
{"property": "capture of carriers at a defect's level", "host": "SiGe, ordered as zinc blende (the real alloy is random)", "formula": "SiGe", "space_group": "F-43m", "defect": "an interstitial vanadium (V, which isn't a vacancy)", "symbol": "V_i", "level": "(+1/0)", "method": "Every value is calculated by DFT, and not measured, in our plane-wave PAW DFT code. Each is under its method's name: the screened hybrid HSE06; DD-r²SCAN, which is r²SCAN with a share of 1/ε∞ = 0.081 of unscreened exact exchange; the middle-range hybrid HISS; or plain r²SCAN, whose gap is too narrow. The cell has 216 sites, on r²SCAN's lattice, with a shifted 2×2×2 k-mesh and smooth cutoffs centred on 360 eV (HSE06 and HISS) and 390 eV (DD-r²SCAN and r²SCAN). The defect's runs and the band edges take large frozen cores for Ge. Each charge's start came from a search of many sites, shapes and spins in r²SCAN and HSE06. HSE06 relaxed those starts. To find two states that a downhill path joins, one charge's structure is then given the other charge and relaxed. Each method relaxed both states at those spins, and followed each along the line through the minima, with closed shells kept unpolarised. Lower electronic states were searched for at both minima's structures, and not at the other points. The points take a looser SCF tolerance than the default, which moved a test's energy by under 0.2 meV. Where the carrier leaves its orbital on the defect, the difference of the two curves is extended as a straight line. Levels have Kumagai and Oba's correction (Phys. Rev. B 89, 195205), and count from that method's own band edges. Cross-sections follow Alkauskas, Yan and Van de Walle (Phys. Rev. B 90, 075202), on each method's anharmonic curves. All take HSE06's electron–phonon coupling with the bands within 26 meV of the edge, uncorrected for the cell's charge, and a point charge's Sommerfeld factor at HSE06's harmonic mean mass. That analysis is by our own code. There is no spin–orbit coupling, dispersion term, vibrational entropy or narrowing of the gap by vibrations.", "lab_check": {"result": "This kind missed most of the marks that were set before it was compared with measurements. Only its levels passed. The figures are HSE06's, mostly for Si, Ge and GaN, and no gate oxide or silicon nitride was checked.", "levels": "Passed in HSE06 and DD-r²SCAN, and missed in the other two. 55 of 57 were found, and missed by 0.13 eV on average (10% of the gap), and by up to 0.67. DD-r²SCAN's missed by 0.13, HISS's by 0.18 and r²SCAN's by 0.28. Differences within a host missed by 0.14 eV, which is 90% of their mean size, though those over 0.2 eV had the right sign in 93% of pairs. The only three in oxides (Ga₂O₃ and ZnO) were all about 0.4 eV too shallow (34 to 71% of their depth). HSE06's gaps of GaN and AlN are 8% too narrow, and the other hybrids' 5 to 16% too wide. Oxides' gaps may be further off.", "relaxation_energies": "Missed. 20 were too large by 0.17 eV on average (53% of the measured mean), as an offset and not a factor, and the other hybrids' were larger still. In GaN about 0.07 eV of that comes from how the measured ones are defined. Changes within a host were good to 28%, and those over 0.1 eV had the right sign in 96% of pairs. Ten phonon energies were 37% too low, largely as they leave out the ions beyond the cell.", "light": "Missed. All 16 energies were too low, by 0.45 eV on average (17%; DD-r²SCAN's missed by 12% and HISS's by 11%) and by up to 1.3 in ZnO, though changes over 0.2 eV within a host all had the right sign. Ten widths in GaN were within 11% on average, but their order was unreliable.", "cross_sections": "Missed badly. 30 of 44 got a value. The 16 that release under three times their relaxation energy were off by a median factor of 10, and by up to 10⁵. The other 14 were off by a median factor of about 6,000, and by up to 10¹⁰ or more, nearly all too low, as were all 7 at attractive centres.", "barriers": "Missed. The cross-sections' own had a value for only 11, which missed by 0.02 eV on average, or as much as their size. Of the 16 classical barriers on the curves, 8 were under 0.1 eV, and the rest were 0.12 to 2.3 eV. So a high barrier or a small cross-section here doesn't show that the real capture is slow."}, "known_error": "A random sample, of 69 levels of 25 defects, was repeated in HSE06 in a cell about twice as large, at one k-point. In gaps over 2 eV the levels moved by 0.3% of the gap on average, the relaxation energies by 1.5% of their mean and the barriers by 5% of theirs. In narrower gaps those were 1.3%, 7% and 27%, the last mostly in a few cases. Cross-sections typically moved under twofold, but at worst by over 10⁵ (in Ge). By the later, fuller set of those repeats, about one in nine distances between the minima, and one in seven Huang–Rhys factors, moved by 10% or more. Searching 26 crossings in all coordinates changed their barriers by about 20% of their mean, and lowered 5 by over 0.1 eV. In a small cell, VASP's HSE06 repeated 172 sums of the two relaxation energies to 0.3% of their mean in the wider gaps, and to 0.5% in the narrower. In one more it ended in another electronic state, and was 55% higher. A barrier that rests on an extended curve is rough. Searching 47 defects again, with three times the random moves, found a state that was over 0.1 eV lower at 5 of their 154 stable charges (3%), all in oxides.", "definitions": "Q is the mass-weighted distance along the straight line from the higher charge's minimum (x = 0) to the lower's (x = 1). A charge's relaxation energy is its energy at the other's structure above its own minimum. Its phonon energy is from the cell's curvature along Q about that minimum, and its Huang–Rhys factor counts the phonons in its relaxation. A barrier on the curves is the least classical energy at which the two states meet, with the carrier at its band's edge. Tunnelling or a crossing off the line can make a real activation energy far lower, and a repulsive centre's field adds to it. Marcus's is (released − λ)²/4λ, for the mean relaxation energy λ, where the two are within twofold. A capture is inverted if it releases more than the final charge's relaxation energy. Light's energies are vertical ones, between the level and that band's edge. They're given where they lie in the gap and both charges keep the carrier on the defect, and don't show that it glows. A width is at half height, for a Gaussian. It takes one vibration along the line for all those in the cell, and so is narrower than they would give wherever soft and stiff ones both take part. A cross-section is for direct capture by many phonons alone, into one final structure, and is the coefficient over √(3kT/m), with the density-of-states mass. It leaves out capture through excited or hydrogen-like states, other vibrations, Auger capture and light, so a real one can be far larger. The carrier is taken to be in its band, though many oxides trap holes by themselves. A host's atom between the sites, with an empty site beside it, has sometimes just swung aside by about 1 Å, with its bonds whole. A small v is a vacancy.", "notes_with_values_in_HSE06_unless_they_name_another_method": ["Some of these results are doubtful; see the notes after them."], "band_gap_eV": {"HSE06": 1.09, "DD-r²SCAN": 1.1, "HISS": 1.35, "r²SCAN": 0.77}, "level_above_valence_band_eV": {"HSE06": 1.13, "DD-r²SCAN": 1.05, "r²SCAN": 0.75}, "distance_between_the_minima_u½Å": {"HSE06": 0.79, "DD-r²SCAN": 1.1, "r²SCAN": 1.14}, "longest_move_of_an_atom_Å": {"HSE06": 0.04, "DD-r²SCAN": 0.06, "r²SCAN": 0.06}, "states": [{"charge": 1, "net_spin_μB": 4, "structure_in_HSE06": "One V lies between the sites, with 4 Si at 2.51 Å and 6 Ge at 2.80 to 2.82 Å.", "relaxation_energy_eV": {"HSE06": 0.03, "DD-r²SCAN": 0.06, "r²SCAN": 0.06}, "phonon_energy_meV": {"HSE06": 20, "DD-r²SCAN": 20, "r²SCAN": 19}, "Huang_Rhys_factor": {"HSE06": 1.5, "DD-r²SCAN": 2.9, "r²SCAN": 3.0}}, {"charge": 0, "net_spin_μB": 3, "structure_in_HSE06": "One V lies between the sites, with 4 Si at 2.47 to 2.51 Å and 6 Ge at 2.80 to 2.83 Å.", "relaxation_is_a_rough_one_from_an_extended_curve_in": "DD-r²SCAN", "relaxation_energy_eV": {"HSE06": 0.01, "DD-r²SCAN": 0.04, "r²SCAN": 0.04}, "phonon_energy_meV": {"HSE06": 16, "DD-r²SCAN": 17, "r²SCAN": 17}, "Huang_Rhys_factor": {"HSE06": 0.9, "DD-r²SCAN": 2.3, "r²SCAN": 2.2}}], "electron_capture": {"reaction": "V_i(+1) + e⁻ → V_i(0)", "centre": "attractive", "energy_released_eV": {"HSE06": -0.04, "DD-r²SCAN": 0.04, "r²SCAN": 0.02}, "barrier_rests_on_an_extended_curve_in": "DD-r²SCAN", "barrier_on_the_curves_eV": {"HSE06": 0.04, "DD-r²SCAN": 0.0, "r²SCAN": 0.0}, "Marcus's_barrier_eV": {"DD-r²SCAN": 0.0, "r²SCAN": 0.0}, "absorbed_light_that_frees_the_carrier_eV": {"DD-r²SCAN": 0.1, "r²SCAN": 0.08}, "no_cross_section": "No usable electron–phonon coupling was obtained."}, "hole_capture": {"reaction": "V_i(0) + h⁺ → V_i(+1)", "centre": "neutral", "energy_released_eV": {"HSE06": 1.13, "DD-r²SCAN": 1.05, "r²SCAN": 0.75}, "barrier_rests_on_an_extended_curve_in": "HSE06", "barrier_on_the_curves_eV": {"HSE06": "over 2.5", "DD-r²SCAN": "over 2.5", "r²SCAN": 1.87}, "Marcus's_barrier_eV": {"DD-r²SCAN": "over 2.5", "r²SCAN": "over 2.5"}, "emitted_light_eV": {"DD-r²SCAN": 1.0, "r²SCAN": 0.69}, "its_width_at_0_K_eV": {"DD-r²SCAN": 0.09, "r²SCAN": 0.08}, "doubts_on_the_cross_section": "In HSE06 the capture releases over three times its relaxation energy, where one vibration gives far too little, and other routes usually take over.", "direct_multiphonon_cross_section_at_300_K_cm²": {"HSE06": "under 1e-24", "DD-r²SCAN": "under 1e-24", "r²SCAN": "under 1e-24"}, "in_HSE06": {"coupling_eV_per_u½Å": 0.0074, "coupling_taken_at": "V_i(0)", "Sommerfeld_factor_at_300_K": 1.0}}, "agreement_between_methods": {"the_level_lies": {"outside the gap": "HSE06", "in the gap's upper half": "DD-r²SCAN and r²SCAN"}, "the_lower_barrier_on_the_curves_is": {"the electron's": "HSE06, DD-r²SCAN and r²SCAN"}, "the_electron's_capture_is": {"not inverted": "HSE06 and r²SCAN", "inverted": "DD-r²SCAN"}, "the_hole's_capture_is": {"inverted": "HSE06, DD-r²SCAN and r²SCAN"}, "range_of_λ_among_the_hybrids_as_percent_of_its_mean": 75}, "atoms_in_HSE06": {"orbital_that_takes_the_carrier": "By Löwdin's projections at x = 0.5 and one k-point, which can make like atoms differ, it has 12% on V1 (mostly d) and 5% on Ge1 (mostly p), and 24% on the half of the atoms that is furthest from the defect.", "bonds_and_near_distances_that_change_most_Å_from_+1_to_0": ["Si3–V1 2.508 → 2.466", "Ge1–V1 2.805 → 2.832", "Si1–V1 2.508 → 2.485", "Si4–Ge4 2.459 → 2.440", "Si1–Ge1 2.466 → 2.448", "Ge6–V1 2.818 → 2.800"], "columns": "atom | place at x = 0, in Å from the defect's middle | move to x = 1, in Å | moments at x = 0 and 1, in μB", "nearest_atoms": ["V1 | 0.00 0.00 0.00 | 0.00 0.00 0.01 | 2.74 2.53", "Si1 | -1.45 1.45 1.44 | 0.02 -0.02 0.02 | 0.10 0.08", "Si2 | -1.45 -1.45 -1.44 | 0.01 0.00 0.01 | 0.10 0.09", "Si3 | 1.45 -1.45 1.44 | -0.03 0.03 0.00 | 0.10 0.07", "Si4 | 1.45 1.45 -1.44 | 0.01 -0.01 0.01 | 0.10 0.09", "Ge1 | 0.00 0.00 2.81 | -0.01 0.01 0.04 | 0.07 0.03", "Ge2 | 0.00 0.00 -2.81 | 0.00 0.00 0.02 | 0.07 0.06", "Ge3 | -2.82 0.00 0.00 | 0.02 0.00 -0.01 | 0.08 0.06", "Ge4 | 2.82 0.00 0.00 | 0.00 0.01 -0.01 | 0.08 0.05", "Ge5 | 0.00 -2.82 0.00 | -0.01 0.00 -0.01 | 0.08 0.05", "Ge6 | 0.00 2.82 0.00 | 0.00 -0.02 -0.01 | 0.08 0.06"]}, "curves_in_HSE06": {"columns": "x | Q in u½Å | the cell's energy in eV above its own minimum, of V_i(+1) | of V_i(0). Brackets mark a point that the curve leaves out, as one charge's electrons are changing their state there or before it, and a dash one that wasn't obtained.", "points": ["-10.19 | -8.10 | 2.587 | –", "-7.21 | -5.73 | 1.364 | –", "-4.60 | -3.66 | 0.586 | –", "-2.17 | -1.72 | 0.135 | (0.142)", "0.00 | 0.00 | 0.000 | (0.014)", "0.25 | 0.20 | 0.002 | 0.010", "0.50 | 0.40 | 0.007 | 0.004", "0.75 | 0.60 | 0.017 | 0.001", "1.00 | 0.79 | 0.030 | 0.000", "3.81 | 3.03 | 0.406 | 0.181", "5.96 | 4.74 | 1.028 | 0.590", "8.45 | 6.71 | (2.145) | 1.446", "10.69 | 8.50 | (3.557) | 2.620"]}, "host_crystal": {"primitive_cell_Å": ["2.7734 -2.7734 0.0000", "-2.7734 0.0000 -2.7734", "2.7734 2.7734 0.0000"], "supercell_matrix": [[3, 6, 3], [3, 0, 3], [3, 0, -3]], "nearest_image_Å": 16.6, "means_over_directions_in_HSE06": {"optical_permittivity": 12.37, "static_permittivity": 12.4}, "masses_of_one_band_and_valley_in_HSE06": {"electron": {"density_of_states": 0.33, "harmonic_mean": 0.26}, "hole": {"density_of_states": 0.46, "harmonic_mean": 0.16}}}, "notes_on_the_results": {"notes_with_values_in_HSE06_unless_they_name_another_method": ["This V_i(0) lies 0.08 eV above the lowest that was found at that charge, which has a net spin of 1 μB against this one's 3. The level between the two charges' lowest states is at 1.05 eV from the valence band's edge.", "At its own structure V_i(0) has a lower electronic state than the one whose values are given: by 0.04 eV in HSE06 (net spin 5 μB), 0.08 eV in DD-r²SCAN (net spin 5 μB) and 0.10 eV in r²SCAN (net spin 1 μB).", "At the other charge's structure V_i(0) has a lower electronic state than the one whose values are given: by 0.06 eV in HSE06 (net spin 5 μB) and 0.12 eV in r²SCAN (net spin 5 μB).", "One carrier changes the net spin by only 1 μB, so no single capture joins the two charges' lowest states.", "In HSE06 the level lies outside the gap, so one of the two charges would give up its carrier to a band.", "In HSE06 and r²SCAN the carrier changes its orbital on the defect between the minima. The curves keep to one orbital, so barriers beyond that change are less sure.", "In HISS a carrier spread over the cell on relaxing, so there are no values."]}, "run_times": ["HSE06 relaxation and search for lower electronic states in our DFT code, 4 runs (217 atoms): 85 to 180 s each on one H200.", "HSE06 in our DFT code: both charges' relaxations, the points of both curves, and the searches for lower electronic states (217 atoms): 1,016 s on one H200.", "HSE06 relaxation of the perfect supercell, and band edges in the primitive cell, in our DFT code (216 atoms): 20 s on one H200.", "HSE06 electron–phonon couplings with the band edges in our DFT code (217 atoms): 367 s on one H200.", "DD-r²SCAN in our DFT code: both charges' relaxations, the points of both curves, and the searches for lower electronic states (217 atoms): 1,253 s on one H200.", "DD-r²SCAN relaxation of the perfect supercell, and band edges in the primitive cell, in our DFT code (216 atoms): 28 s on one H200.", "HISS in our DFT code: both charges' relaxations, the points of both curves, and the searches for lower electronic states (217 atoms): 1,013 s on one H200.", "HISS relaxation of the perfect supercell, and band edges in the primitive cell, in our DFT code (216 atoms): 24 s on one H200.", "r²SCAN in our DFT code: both charges' relaxations, the points of both curves, and the searches for lower electronic states (217 atoms): 6,799 s on 32 vCPUs (Intel Xeon).", "r²SCAN relaxation of the perfect supercell, and band edges in the primitive cell, in our DFT code (216 atoms): 45 s on 32 vCPUs (AMD EPYC)."]}